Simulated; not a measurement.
{"formula": "CuNi3S8", "space_group": "R-3", "property": "relaxed structure and formation energy", "method": {"name": "r²SCAN", "program": "dft", "known_error": "On magnetic metals in our tests, it missed measured formation enthalpies by 0.08 eV per atom and volumes by 2% on average. Its competing phases and elements may have used any of our builds. Put on one zero, their energies agreed within 0.13 meV per atom in nine of ten, but about one magnetic run in fifty ended in another state."}, "notes": ["A learned potential took the relaxation's first steps, and DFT finished it. No distortion of lower symmetry was looked for, except any that an order of spins or orbitals brings, so the crystal may be unstable against one.", "The hull is built from a list of measured and predicted phases of these elements, in the same method. Most of those were relaxed by a learned potential and then loosely by DFT, which in a few left the potential's cell as it was.", "In our tests the cohesive energies of 22 transition metals missed by 0.4 eV per atom on average, and a compound carries its elements' errors in proportion.", "The states at the Fermi level are averaged over about 0.1 eV.", "A label such as S1 counts that element's sites, in the structure's order.", "The formation energy is relative to fcc Cu, ferromagnetic fcc Ni and orthorhombic S₈.", "Our list of phases has no other structure of this formula, so none was compared.", "The relaxed crystal is itself among the listed phases, one from the Materials Project.", "Without a U, r²SCAN can turn an insulating sulfide or selenide with moments into a metal, as r²SCAN did GaV₄S₈ in our tests, though most such metals had no gap in HSE06 either.", "r²SCAN can give a metal moments that are too large, or that the real one lacks, and can choose the wrong order."], "caution": "Some of these results are doubtful; see the notes after them.", "values": {"formation_energy_eV_per_atom": -0.365, "energy_above_hull_meV_per_atom": 5, "cohesive_energy_eV_per_atom": 3.82, "band_gap_eV": 0.0, "states_at_fermi_level_per_eV_per_atom": 0.18, "unenhanced_sommerfeld_coefficient_mJ_per_K2_per_mol_of_atoms": 0.42, "density_g_per_cm3": 4.44, "volume_Å3_per_atom": 15.46, "magnetic_order": "ferrimagnetic", "kind_of_order_is_decided_in_this_method": false, "net_moment_μB_per_formula_unit": 1.56, "dimensions_of_bonding": 3, "is_polar": false, "nearest_neighbours_Å": {"S–S": 2.06, "Ni–S": 2.39, "Cu–S": 2.44}, "neighbours": {"Cu": "6 S at 2.44 Å [CuS₆ octahedron, angles 86 to 94°]", "Ni": "6 S (2 at 2.39, 2 at 2.40 and 2 at 2.41 Å) [NiS₆ octahedron, angles 86 to 94°]", "S1": "1 S at 2.08 Å and 3 Ni at 2.41 Å", "S2": "1 S at 2.06 Å, 2 Ni at 2.39 and 2.40 Å and 1 Cu at 2.44 Å"}, "lowest_mixture_of_other_formulas": [{"formula": "NiS2", "space_group": "Pa-3", "share_of_atoms": 0.75, "formation_energy_eV_per_atom": -0.429, "structure_is_from": "the Materials Project"}, {"formula": "CuS", "space_group": "R-3m", "share_of_atoms": 0.167, "formation_energy_eV_per_atom": -0.293, "structure_is_from": "our own calculations"}, {"formula": "S", "share_of_atoms": 0.083}], "energy_above_that_mixture_meV_per_atom": 5}, "structure": {"cell": {"a": 8.074, "c": 9.856}, "sites": [["Cu", "3a", 0, 0, 0], ["Ni", "9e", 0.5, 0, 0], ["S", "6c", 0, 0, 0.3946], ["S", "18f", 0.027, 0.2665, 0.8664]], "relaxed_in": "r²SCAN", "before_relaxation": {"source": "a calculated one from the Materials Project", "space_group": "R-3", "cell": {"a": 8.058, "c": 9.755}, "sites": [["Cu", "3a", 0, 0, 0], ["Ni", "9e", 0.5, 0, 0], ["S", "6c", 0, 0, 0.3937], ["S", "18f", 0.0252, 0.2687, 0.8653]]}}, "notes_on_the_results": {"notes": ["Through its 6 S, Cu shares corners with 12 Ni. Through its 6 S, Ni shares corners with 4 Cu and 8 Ni (Ni–S–Ni 114 to 115°).", "The CuS in the mixture lies 8 meV per atom below a measured form, which is in space group P6_3/mmc (COD 9009723).", "The magnetic order is undecided, since most of the net moment is that of Ni spins, alone or in chains or layers, on which the other spins' couplings largely cancel, and no order was obtained that differs only in that these alternate.", "A non-collinear magnetic order, of which none was calculated, is likely to be lower.", "In its magnetic order, a distortion strains the crystal by up to 0.3%, which is averaged out in the structure that is given."]}, "run_times": {"relaxation_and_ground_state": ["The learned potential PET-OMat, first guess at the structure, which DFT may not use (12 atoms): 9 s on 4 vCPUs (AMD EPYC).", "r²SCAN single point, 2 runs (12 atoms): 10 s (196 k-points, light settings) and 12 s (54 k-points, spin-polarised) on 4 vCPUs (AMD EPYC).", "r²SCAN single point, 9 runs (spin-polarised): from 7 s (12 atoms, 196 k-points, light settings) to 44 s (24 atoms, 108 k-points, light settings) on 16 vCPUs (AMD EPYC), summing to 2.8 min.", "r²SCAN relaxation, 2 runs (12 atoms, 250 k-points, spin-polarised): 21 s (7 steps) and 33 s (5 steps) on 16 vCPUs (AMD EPYC).", "r²SCAN single point with band energies (12 atoms, 432 k-points, bands at 516 k-points, spin-polarised): 55 s on 16 vCPUs (AMD EPYC).", "Together these used 76 vCPU-minutes."]}}